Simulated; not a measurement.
{"material": "amorphous La₆₂Hf₃₈ oxide", "nominal_atomic_percent": {"Hf": 14.13, "La": 23.05, "O": 62.83}, "how_its_cells_were_made": "The learned potential PET-MAD-S 1.6 cooled 6 melts of about 100 atoms (starting temperature 4300 to 4500 K) at 94 to 300 K/ps, with its pressure corrected to DFT's, to 45% of their starting temperature, and then to 300 K in a few ps. VASP, in r²SCAN+rVV10 without spin, then relaxed each glass's atoms and volume at 0 K. Springs kept the hot anions from pairing. So fast a quench leaves more disorder than a real glass has, and the composition may really crystallise or unmix.", "cell": "Number 6 of 6. One cell's values scatter about the glass's.", "atoms_in_the_cell": {"Hf": 14, "La": 24, "O": 64}, "structure": {"method": "A learned potential's quench, last relaxed in r²SCAN+rVV10 by our DFT code.", "cubic_cell_side_angstrom": 11.696, "positions_angstrom": {"Hf": [[9.73, 0.1, 6.37], [8.78, 8.82, 8.51], [11.45, 1.67, 9.5], [2.24, 3.78, 10.02], [10.81, 5.63, 3.3], [3.03, 5.87, 6.98], [6.09, 11.44, 8.43], [2.41, 10.6, 9.96], [6.55, 1.1, 2.44], [10.06, 10.9, 3.07], [5.21, 4.44, 0.94], [4.54, 7.37, 3.49], [1.03, 0.77, 4.22], [10.93, 4.49, 11.36]], "La": [[5.31, 8.09, 8.54], [10.32, 8.56, 5.55], [2.72, 6.99, 11.46], [8.62, 10.94, 11.25], [6.55, 9.83, 5.22], [7.83, 6.03, 6.87], [7.9, 7.29, 2.84], [6.97, 1.82, 5.69], [2.65, 9.61, 6.38], [3.68, 11.04, 2.9], [10.56, 8.23, 0.52], [5.15, 4.53, 4.76], [7.83, 6.03, 10.95], [5.39, 3.96, 8.46], [0.24, 7.02, 8.85], [1.96, 4.07, 2.29], [9.47, 2.7, 2.85], [11.36, 3.61, 6.63], [5.7, 9.03, 0.6], [4.67, 1.13, 11.22], [0.7, 0.51, 0.85], [2.93, 1.61, 7.13], [8.27, 2.75, 10.05], [1.38, 8.32, 3.19]], "O": [[7.51, 7.27, 9.04], [1.24, 2.77, 8.47], [5.29, 6.08, 7.32], [8.42, 0.44, 2.16], [9.66, 6.29, 1.77], [7.77, 4.57, 8.77], [5.65, 11.4, 1.23], [5.74, 0.32, 4.05], [6.22, 6.52, 4.35], [9.46, 6.56, 4.58], [10.58, 1.36, 7.68], [3.29, 4.38, 0.18], [6.78, 0.85, 10.12], [6.79, 3.97, 6.27], [9.9, 1.06, 10.65], [4.9, 7.59, 10.74], [11.07, 1.02, 2.84], [6.47, 5.99, 1.29], [9.85, 9.21, 10.13], [7.14, 2.78, 3.43], [1.06, 2.23, 5.57], [1.02, 5.51, 7.19], [7.98, 8.6, 0.68], [4.15, 5.24, 2.63], [5.39, 1.48, 7.56], [10.53, 4.03, 4.42], [0.79, 0.08, 10.2], [3.7, 9.1, 4.28], [10.63, 8.9, 3.08], [2.32, 11.2, 8.05], [1.01, 5.92, 3.52], [5.17, 10.12, 7.11], [2.97, 7.72, 7.77], [2.73, 0.08, 5.08], [0.87, 8.48, 5.48], [10.24, 6.27, 10.69], [7.67, 8.43, 6.61], [3.67, 2.43, 9.59], [3.71, 3.88, 6.48], [2.06, 1.77, 2.7], [0.76, 2.75, 11.23], [11.37, 4.19, 1.75], [10.53, 3.55, 9.56], [1.72, 8.76, 10.14], [8.73, 10.38, 4.54], [11.18, 11.23, 4.97], [3.68, 8.06, 1.75], [0.91, 7.44, 1.1], [9.2, 1.63, 5.16], [6.1, 4.08, 10.89], [10.48, 10.65, 1.05], [3.29, 5.14, 8.98], [5.34, 2.49, 1.47], [9.05, 3.88, 0.18], [7.7, 11.69, 7.01], [3.55, 6.42, 5.05], [1.39, 10.78, 2.82], [2.85, 11.34, 0.21], [9.99, 7.25, 7.69], [4.51, 10.83, 9.76], [9.95, 10.05, 7.36], [7.26, 9.97, 9.3], [6.01, 8.8, 2.99], [1.01, 5.4, 10.52]]}}, "density": {"method": "The volume that VASP's r²SCAN+rVV10 gave after the learned potential's quench.", "known_error": "It was 4% from the measured density (root mean square) in 45 oxide glasses and dense films.", "g_per_cm3": 7.12}, "thermal_conductivity": {"method": "Calculated by the harmonic theory of Allen and Feldman, in r²SCAN+rVV10 without spin, by our plane-wave PAW DFT code. That relaxed the cell's atoms again at its volume, to 0.003 eV/Å, and found its force constants by perturbation theory, at 500 eV and Γ. They were interpolated to 4×4×4 wavevectors, with the long-ranged forces of the Born charges. A mode's diffusivity sums its couplings to the others by the heat flux, and we gave that sum's delta function a Gaussian's standard deviation of 0.87 meV, which is four spacings of the lower half of the modes. The modes have Bose–Einstein statistics, and the structure is frozen at every temperature. Anharmonicity, the long free paths of sound waves, any electrons' heat and a film's interfaces are left out.", "known_error": "It usually reads low, and it failed its check on films. For about 55 bulk oxide glasses at room temperature, it gave a median 0.8 of the measured value, and 0.65 to 1.1 for eight in ten. About a quarter of those were measured as diffusivities, which we multiplied by our own heat capacities. For 19 oxide and nitride films the median was 0.8 too, but that range was 0.5 to 1.6, and it predicted the changes between one laboratory's films no better than assuming none. In–Zn and In–Ga–Zn oxides read 0.45 to 0.75, and no oxide of Hf or Zr could be checked. Other temperatures are nearly unchecked, and the cold values can be much lower still, as Si₃N₄'s was at 100 K.", "at_300_k_w_per_m_k": 0.718, "along_x_y_and_z_at_300_k_w_per_m_k": [0.718, 0.699, 0.737], "by_temperature_w_per_m_k": {"100 K": 0.409, "150 K": 0.536, "200 K": 0.622, "250 K": 0.679, "300 K": 0.718, "400 K": 0.763, "500 K": 0.787, "600 K": 0.801}}, "dielectric_response": {"method": "Perturbation theory in r²SCAN+rVV10 by our DFT code, on a shifted 2×2×2 mesh, with the ions' part from the harmonic modes at Γ. One soft mode can dominate that part in a cell.", "known_error": "These weren't themselves checked against measurements. In 356 oxide cells both constants were a median 2% above those of a method in VASP, whose static constant erred by about 25% against measured oxides. That one was 1.6 to 1.8 times too high for five of nine films with much La or Zr, and only 0.4 to 0.6 of the four highest measured constants, those of Nb₂O₅, SrTa₂O₆, LaLuO₃ and a bismuth borate.", "electronic_dielectric_constant": 4.2, "static_dielectric_constant": 24.9, "mean_born_charges_e": {"Hf": 4.77, "La": 4.11, "O": -2.58}}, "notes_on_the_results": {"remarks": ["1 of the 6 melts showed Bragg peaks at first, and ended amorphous only when cooled again, faster."]}, "run_times": ["r²SCAN+rVV10 relaxation, perturbation theory with a field and Allen–Feldman sums in our DFT code (102 atoms): 873 s on 16 vCPUs (AMD EPYC)."]}